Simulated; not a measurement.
{"formula": "FrMnAtO6", "space_group": "P312", "property": "relaxed structure and formation energy", "method": {"name": "r²SCAN+U (U = 1.7 eV on Mn)", "program": "our DFT code", "known_error": "On oxides and halides with a U in our tests, it missed measured formation enthalpies by 0.03 eV per atom and volumes by 1% on average."}, "notes": ["DFT took every step of the relaxation. No distortion of lower symmetry was looked for, except any that an order of spins or orbitals brings, so the crystal may be unstable against one.", "The values with spin–orbit coupling rest on a further run, with no atom moved and the spins started along c. All the others leave it out. In our tests on six compounds, our DFT code and VASP differed by 0.01 eV per atom on average in the coupling's effect on the formation energy.", "The hull is built from a list of measured and predicted phases of these elements, in the same method. Most of those were relaxed by a learned potential and then loosely by DFT, which in a few left the potential's cell as it was.", "The energies of the metals with a U, and of O₂, F₂ and Cl₂, each have a shift that is fitted to measured formation enthalpies.", "Our list of phases has no other structure of this formula, so none was compared.", "Nearly all the compounds of At and Fr from which the hull is built are copies of like elements' compounds, so a missing competing phase is likelier than usual.", "Spin–orbit coupling, left out unless a result names it, is strong in At. In our r²SCAN tests it raised four astatides' formation energies by 0.2 eV per At atom, lowered KAtF₄'s by as much, and narrowed the astatides' gaps by up to 0.9 eV.", "Astatine and francium have no stable isotopes, so this crystal is radioactive.", "Its gap is called direct or indirect in the zone of the magnetic cell, which is twice as large as the crystal's primitive cell and folds its bands.", "In our tests on oxides, the gap in r²SCAN with a U missed measured ones by 0.5 eV on average, and was about as often too wide as too narrow.", "r²SCAN+U can choose the wrong magnetic order, or give one to a crystal that really has none."], "values": {"formation_energy_eV_per_atom": -1.08, "energy_above_hull_meV_per_atom": 102, "band_gap_eV": 1.53, "gap_is_direct": false, "least_direct_gap_eV": 1.57, "density_g_per_cm3": 5.9, "volume_Å3_per_atom": 18.26, "magnetic_order": "antiferromagnetic", "kind_of_order_is_decided_in_this_method": true, "net_moment_μB_per_formula_unit": 0.0, "formation_energy_with_spin_orbit_eV_per_atom": -1.0, "band_gap_with_spin_orbit_eV": 1.54, "dimensions_of_bonding": 3, "is_polar": false, "nearest_neighbours_Å": {"Mn–O": 1.91, "At–O": 2.01, "Fr–O": 3.12}, "neighbours": {"Fr": "6 O at 3.12 Å [6 more O at 4.01 Å]", "Mn": "6 O at 1.91 Å [MnO₆ octahedron, angles 83 to 99°]", "At": "6 O at 2.01 Å", "O": "1 Mn at 1.91 Å, 1 At at 2.01 Å (Mn–O–At 100°) and 1 Fr at 3.12 Å"}, "lowest_mixture_of_other_formulas": [{"formula": "MnO2", "space_group": "P4_2/mnm", "share_of_atoms": 0.333, "formation_energy_eV_per_atom": -1.836, "structure_is_from": "the Materials Project"}, {"formula": "Fr2At4O11", "space_group": "P2_1/c", "share_of_atoms": 0.27, "formation_energy_eV_per_atom": -0.829, "structure_is_by_analogy": true}, {"formula": "FrAtO3", "space_group": "R3m", "share_of_atoms": 0.238, "formation_energy_eV_per_atom": -1.008, "structure_is_by_analogy": true}, {"formula": "Fr(O2)2", "space_group": "Cmce", "share_of_atoms": 0.159, "formation_energy_eV_per_atom": -0.67, "structure_is_by_analogy": true}], "energy_above_that_mixture_meV_per_atom": 102}, "structure": {"cell": {"a": 5.198, "c": 7.025}, "sites": [["Fr", "1a", 0, 0, 0], ["Mn", "1d", "1/3", "2/3", 0.5], ["At", "1f", "2/3", "1/3", 0.5], ["O", "6l", 0.3756, -0.0146, 0.6572]], "relaxed_in": "r²SCAN+U (U = 1.7 eV on Mn)", "before_relaxation": {"source": "a guess, made by putting other elements into another crystal's structure, with its cell estimated from like compounds, by learned potentials and a fit to DFT's volumes", "space_group": "P312", "cell": {"a": 5.334, "c": 6.713}, "sites": [["Fr", "1a", 0, 0, 0], ["Mn", "1d", "1/3", "2/3", 0.5], ["At", "1f", "2/3", "1/3", 0.5], ["O", "6l", 0.3838, 0.0021, 0.655]]}}, "notes_on_the_results": {"notes": ["Through its 6 O, Mn shares edges with 3 At. Through its 6 O, At shares edges with 3 Mn. That count leaves out Fr.", "The formation energy is relative to bcc Fr (a calculated form, as the solid has never been made), Mn's fitted energy, solid At₂ (a calculated form, as the solid has never been made) and O₂'s fitted energy.", "The relaxed crystal is itself among the listed phases, one built by analogy with a form of CsMnIO₆.", "Occupations of the d shells' natural orbitals, out of 1 for each spin, with U = 1.7 eV on Mn: Mn, majority 0.99 × 2, 0.98, 0.49 × 2 and minority 0.32 × 2, 0.14 × 2, 0.11."]}, "run_times": {"relaxation_and_ground_state": ["Our DFT code, r²SCAN+U single point, 8 runs: from 13 s (9 atoms, 81 k-points, light settings) to 83 s (9 atoms, 294 k-points, spin-polarised) on 4 vCPUs (Intel Xeon), summing to 4.8 min.", "Our DFT code, r²SCAN+U single point, 3 runs (18 atoms, spin-polarised): from 13 s (48 k-points, light settings) to 76 s (162 k-points) on 16 vCPUs (AMD EPYC), summing to 1.7 min.", "Our DFT code, r²SCAN+U relaxation (9 atoms, 81 k-points, spin-polarised, 12 steps): 3.4 min on 4 vCPUs (Intel Xeon).", "Our DFT code, r²SCAN+U single point with band energies, 3 runs (18 atoms, spin-polarised): from 24 s (24 k-points, bands at 15 k-points) to 2.3 min (162 k-points, bands at 15 k-points) on 16 vCPUs, summing to 3.9 min.", "Our DFT code, r²SCAN+U+SOC single point with band energies (18 atoms, 24 k-points, bands at 15 k-points): 3.4 min on 16 vCPUs (Intel Xeon).", "Together these used 2.9 vCPU-hours."]}}